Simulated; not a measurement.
{"formula": "SrNi2Cu", "space_group": "R3m", "property": "orbital make-up of the electronic states", "method": {"name": "r²SCAN, with Löwdin's projections of the states", "program": "our DFT code", "known_error": "In our tests on 61 crystals, our DFT code and VASP agreed within 0.05 eV on a centre and 1 point on a share nine times in ten, but another choice of orbitals often changes a share by 10 to 60% of itself, and typically moves a centre by 0.1 eV, or by 0.3 for an early metal's d and 0.7 for a metal's p."}, "notes": ["Our DFT code projects the states on free atoms' orbitals, made orthogonal by Löwdin's method, and our own script averages over energy, so counts and shares are approximate.", "A shell's centre is the mean energy of the middle 80% of its filled states, over all its element's atoms, and its marks are the means around their 10% and 90% points. Its count includes its share of the bonds, so a formally empty shell has one too.", "Energies are from the Fermi level, and states are counted down to −12 eV. A shell may have gaps between its marks, so its centre is a mean and needn't be a level. Weight in a distant band can pull a mark far out, and the centre too.", "Densities of states are of both spins, and are converged to about 5%, except beside narrow peaks and in dips. Those at the Fermi level are averaged over about 0.1 eV, so beside a steep edge they take in its tail.", "The rest of the states lies in shells that aren't named, such as most elements' outer s, or in no orbital, as between the atoms. Most metals' empty p shells aren't projected on, so their neighbours' counts and shares take in part of that weight.", "The empty d shell of Sr is projected on for the shares, and not for the counts.", "The d shell of Sr is wide enough to take in part of the neighbours' states, so its weight at the Fermi level can be too high."], "caution": "The crystal's structure or ground state is in some doubt; see the notes after the results.", "structure": {"cell": {"a": 4.073, "c": 15.43}, "sites": [["Sr", "3a", 0, 0, 0], ["Ni", "3a", 0, 0, 0.1866], ["Ni", "3a", 0, 0, 0.5074], ["Cu", "3a", 0, 0, 0.8124]], "relaxed_in": "r²SCAN", "starting_structure": "a calculated one from the Alexandria database"}, "values": {"filled_shells": {"Ni 3d": {"electrons_per_atom": 9.0, "centre_eV": -1.69, "lower_mark_eV": -3.4, "upper_mark_eV": -0.6}, "Cu 3d": {"electrons_per_atom": 9.8, "centre_eV": -3.13, "lower_mark_eV": -4.0, "upper_mark_eV": -1.6}}, "states_at_the_fermi_level_per_eV_per_atom": 0.54, "mean_states_per_eV_per_atom_in_ranges_from_the_fermi_level": {"−1.5 to 0 eV": 1.65, "−0.3 to 0 eV": 0.6, "0 to 0.3 eV": 0.65, "0 to 1.5 eV": 0.54}, "shares_at_the_fermi_level_percent": {"Ni 3d": 61, "Sr 4d": 10, "Cu 3d": 6, "the rest": 23}, "states_at_the_fermi_level_per_eV_per_atom_of_its_element": {"Sr 4d": 0.21, "Ni 3d": 0.66, "Cu 3d": 0.12}}, "ground_state": {"method": "r²SCAN", "program": "our DFT code", "energy_above_hull_meV_per_atom": 15, "magnetic_order": "ferromagnetic", "kind_of_order_is_decided_in_this_method": false}, "notes_on_the_results": {"notes": ["Within 1.5 eV of the Fermi level the density of states, per eV and atom and averaged over about 0.1 eV, is highest (3.01) at −1.45 eV. It stays above half of that from −2.33 to −1.02 eV, which reaches beyond those 1.5 eV. Within 1.5 eV of the Fermi level it is lowest (0.42) at +1.05 eV.", "The remaining notes are on the crystal's structure and ground state.", "The magnetic order is undecided, since the lowest states are too close to rank with confidence. DFT often gives a metal weak moments that the real one lacks, so this one's may not be real."]}, "run_times": {"this_property": ["Our DFT code, r²SCAN single point with density of states, 2 runs (4 atoms, 10×10×10 k-mesh, 19×19×19 k-mesh for the density of states, spin-polarised): 52 to 55 s each on 16 vCPUs (AMD EPYC).", "Of these, the runs added for the analysis of the shells (methods run: r²SCAN) used 14 vCPU-minutes.", "Of these, the runs added for the analysis of the Fermi level (methods run: r²SCAN) used 15 vCPU-minutes.", "A calculation may also rest on runs that weren't added for it."]}}